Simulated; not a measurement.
{"material": "amorphous C₉₅H₅ at 3.186 g/cm³", "nominal_atomic_percent": {"C": 95.0, "H": 5.0}, "how_its_cells_were_made": "Learned potentials (NEPs) cooled 6 melts of about 104 atoms (starting temperature 4000 K) at 35 to 560 K/ps, at the stated density. Of several coolings of each, the amorphous one of lowest energy was annealed by the learned potential PET-MAD. The amorphous ones were 6 from NEP89. VASP, in r²SCAN+rVV10 without spin, then relaxed each glass's atoms at 0 K. Springs hindered gas molecules from forming while it was hot. The density is an input. So fast a quench leaves far more dangling bonds than a real film has, and the composition may really crystallise or unmix.", "cells": 6, "density": {"method": "It's an input.", "g_per_cm3": 3.19}, "pressure": {"method": "The static pressure at that density, in r²SCAN+rVV10 by our DFT code.", "known_error": "It was within 1.5 GPa of VASP's in 19 films. It depends on the quench, and isn't a prediction of a deposited film's stress.", "caution": "Some of these results are doubtful; see the notes after them.", "gpa": 11.0, "notes_on_the_results": {"caution": ["At this density the quenched network is strongly compressed, so the values below aren't those of a film that is free of stress."]}}, "thermal_conductivity": {"method": "Calculated by the harmonic theory of Allen and Feldman, in r²SCAN+rVV10 without spin, by our plane-wave PAW DFT code. That relaxed each cell's atoms again at its volume, to 0.003 eV/Å, and found its force constants by perturbation theory, at 500 eV and the k-point (¼, ¼, ¼). They were interpolated to 4×4×4 wavevectors. The long-ranged forces of the Born charges are left out in every cell, where the filled and empty levels at that k-point, which may be a defect's, lie within 0.5 eV, and the levels there are smeared by 0.05 eV. A mode's diffusivity sums its couplings to the others by the heat flux, and we gave that sum's delta function a Gaussian's standard deviation of 3.1 to 3.2 meV, which is four spacings of the lower half of the modes. The modes have Bose–Einstein statistics, and the structure is frozen at every temperature. Anharmonicity, the long free paths of sound waves, any electrons' heat and a film's interfaces are left out.", "known_error": "It failed its check, and can read far too low. For 17 films of silicon nitride, silicon and carbon at room temperature, it gave a median 0.7 of the measured value, and 0.4 to 1.0 for eight in ten. It told them apart no better than one constant does. Hydrogenated silicon came out at a third of the measured value, and a bulk diamond-like carbon at under a tenth. Three carbon films read 0.8 to 1.5 at room temperature, and 0.4 to 0.9 at 100 K.", "numerical_tests": "In tests on ten networks' cells, more k-points moved the value at 300 K by 1% or less, and the Born charges' forces by up to 3%. Twice the atoms raised silicon's by 11%. VASP's force constants, with our own sum, agreed within about 1% in one cell.", "cautions": ["Some of these results are doubtful; see the notes after them."], "at_300_k_w_per_m_k": 2.34, "its_standard_error_over_the_cells": 0.03, "by_cell_at_300_k_w_per_m_k": {"1": 2.43, "2": 2.37, "3": 2.23, "4": 2.28, "5": 2.36, "6": 2.37}, "thermal_diffusivity_at_300_k_mm2_per_s": 1.18, "by_temperature_w_per_m_k": {"100 K": 0.444, "150 K": 0.908, "200 K": 1.42, "250 K": 1.9, "300 K": 2.34, "400 K": 3.02, "500 K": 3.47, "600 K": 3.79}, "notes_on_the_results": {"cautions": ["In every cell, halving or doubling the Gaussian changes the value at 300 K by 13 to 20%.", "In every cell, halving or doubling the Gaussian changes the value at 100 K by 45 to 58%."]}}, "minimum_thermal_conductivity": {"method": "Cahill and Pohl's formula, for comparison, with the speeds of sound from Voigt's averages of VASP's r²SCAN+rVV10 elastic constants. For those a learned potential proposed how the ions follow a strain.", "known_error": "For 17 films, the value at 300 K was a median 0.75 of the measured one, and 0.55 to 1.5 for eight in ten. It told them apart no better than one constant does.", "longitudinal_and_transverse_speeds_km_per_s": [16.1, 10.3], "at_300_k_w_per_m_k": 1.8, "at_high_temperature_w_per_m_k": 6.2}, "thermodynamics": {"method": "Our harmonic sums over the same r²SCAN+rVV10 modes of our DFT code, at constant volume.", "known_error": "They weren't checked against measurements. They leave out anharmonicity, expansion, the glass transition and the configurational entropy.", "heat_capacity_j_per_g_k": {"100 K": 0.0446, "150 K": 0.14, "200 K": 0.28, "250 K": 0.447, "300 K": 0.622, "400 K": 0.95, "500 K": 1.21, "600 K": 1.41}, "vibrational_entropy_at_300_k_j_per_k_and_mole_of_atoms": 3.25, "zero_point_energy_mev_per_atom": 182.0}, "vibrations": {"method": "Our sums over the same harmonic r²SCAN+rVV10 modes and Allen–Feldman diffusivities of our DFT code, with the cells pooled. A participation ratio is 1 where all atoms share a mode's energy equally.", "known_error": "They weren't checked against measurements. In four cells of various glasses, VASP's wavenumbers agreed within about 5 cm⁻¹ (root mean square). So small a cell describes the lowest band poorly, and overstates a localised mode's participation ratio.", "columns": ["per cent of the modes", "their mean diffusivity in mm²/s", "per cent of the conductivity at 300 K", "their mean participation ratio at Γ"], "by_wavenumber_per_cm": {"0 to 200": [0.5, 7.824, 10.7, 0.15], "200 to 400": [4.9, 2.276, 27.7, 0.39], "400 to 600": [12.2, 1.186, 27.1, 0.48], "600 to 800": [17.1, 0.963, 20.7, 0.54], "800 to 1000": [17.7, 0.729, 10.0, 0.49], "1000 to 1200": [21.0, 0.343, 3.2, 0.42], "1200 to 1400": [18.1, 0.122, 0.6, 0.27], "1400 to 1600": [5.5, 0.027, 0.0, 0.07], "1600 to 1800": [1.2, 0.004, 0.0, 0.03], "1800 to 2000": [0.2, 0.001, 0.0, 0.02], "2600 to 2800": [0.1, 0.0, 0.0, 0.01], "2800 to 3000": [0.1, 0.0, 0.0, 0.01], "3000 to 3200": [1.1, 0.0, 0.0, 0.01], "3200 to 3400": [0.4, 0.001, 0.0, 0.01]}}, "run_times": ["r²SCAN+rVV10 relaxation, perturbation theory and Allen–Feldman sums in our DFT code, 6 runs (101 to 106 atoms): 261 to 354 s each on 16 vCPUs (AMD EPYC)."]}